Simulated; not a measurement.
{"film": "amorphous In–Ga–Zn oxide (In:Ga:Zn = 1:3:6)", "defect": "one H in an oxygen vacancy", "method": "Plane-wave PAW DFT in VASP 6.6.1, with the potentials In_d, Ga_d_GW, Zn, O and H, at 450 eV, in a periodic amorphous cell of about 72 metal atoms, made self-consistent at the one k-point (¼, ¼, ¼). Each run begins with a rough one in PBEsol, which in a charged cell gives a BRMIX warning, as it starts from neutral atoms. Every run is a single point at a structure that r²SCAN relaxed in our DFT code, in a cell that a learned potential had quenched. A defect's structure is a minimum from a search about one site. It needn't be the lowest there, nor its charge the stable one. The cell has one defect for about 100 O, and a uniform background cancels any charge. Its O are matched to the perfect film's by the least movement, which also names any vacant site, and a distance from the defect is from the nearest of that site and its H. r²SCAN and LAK are meta-GGAs, and HSE06 is a screened hybrid. A shift is a core electron's binding energy, as XPS sees it, less its element's mean in the perfect cell. An initial-state shift has no hole, and is that of the depth of r²SCAN's 1s level, for the metals too. A shift with the hole comes from the cost in total energy of taking an electron from one atom's O 1s, In 3d, Ga 2p or Zn 2p shell and out of the cell, while the valence electrons relax, without spin, and the atoms and the other core electrons are held. That cost less the 1s level's depth is set against its mean over eight O, or two atoms of that metal, drawn at random from the perfect cell, and the difference is added to the initial-state shift. A defect's cell is aligned with the perfect one on the levels of the half of the atoms that lie furthest from the defect. The atoms described are any hydroxyl's O, the nearest metal to any H on metal and, where electrons are trapped, the nearby metal or pair of metals whose spheres gain most s electrons in r²SCAN. Beside an H, those must also match the metals that hold the electrons in our DFT code. If that leaves no O or no metal, the most changed one is added, which is that within 4 Å whose 1s level the defect moves most, up or down. In, Ga and Zn count as bonded to O within 2.65, 2.35 and 2.5 Å, and to H within 2.45, 2.2 and 2.25, and H to O within 1.3.", "film's_making": "The film is modelled by 8 cubic, periodic and stoichiometric cells of 154 atoms, with no surface and no hydrogen of their own. A learned potential cooled each from a melt, at 10 K/ps from 1,900 to 700 K, at no pressure. r²SCAN relaxed the cells to zero pressure, though a cube keeps a shear stress of about 1 GPa, and aged them: it put a vacancy (neutral, and +2) or a proton at each O, or a hydride beside each metal atom, relaxed, undid that and relaxed again, and kept any form that was over 0.04 eV lower with no O–O or metal–metal bond. A wider search can still find lower ones. A sputtered or ALD film isn't made so, and its structure may differ.", "known_errors": "An initial-state shift can have the wrong sign beside a defect: in our first 450 or so defects, r²SCAN's hole added 0.4 to 1.0 eV at a hydroxyl, and took 0.3 to 1.0 eV from a metal with trapped electrons, 0.2 ± 0.1 from a hydride's metal and 0.1 ± 0.2 from an O beside a vacancy. Beside a charged defect that was alone, with no free carriers, the shifts would be roughly 0.2 eV higher for each positive charge and lower for each negative one, which can be 100% of them, and that isn't added. The few drawn atoms leave the zero of the shifts with a hole unsure by about 0.04 eV, or 8% of a shift of 0.5 eV. In five defects' cells, a cutoff of 600 eV or four k-points moved r²SCAN's shifts by at most 0.01 eV, or 2% of their mean size. Between gases, such shifts were within about 5% of those of PySCF with all electrons, though each metal had only two or three gases. No larger cell was tried, and no second code has repeated a film.", "lab_check": "Against hydroxyls' measured O 1s shifts in eight crystalline hydroxides and oxyhydroxides, r²SCAN's were 14% (0.16 eV) off on average, mostly too small, which passes our bar of 25%. LAK's and HSE06's were 12% off. In amorphous InGaZnO₄, ZnGa₂O₄ and ZnAl₂O₄, seven separations of O 1s from a metal's line, less the same in that metal's own oxide, were 92% (0.23 eV) off in r²SCAN, which misses that bar, though the sources themselves scatter by 0.1 to 0.3 eV. The shifts of metal–metal bonds in GaSe and InSe had the right sign and were 33% too small, but are too few for a test. No shift at a vacancy or a hydride was checked.", "series": "XPS shifts: single H atoms in oxygen vacancies in amorphous In–Ga–Zn oxide (In:Ga:Zn = 1:3:6)", "cell": {"name": "cell 3, site 120", "atoms_with_no_defect": "In7 Ga21 Zn42 O84", "side_Å": 12.53, "film's_density_g/cm³": 5.44}, "charge": "+1", "hydrogen_is": "H on metal", "metals_about_the_vacant_site_in_the_perfect_film": "GaZn3", "atoms_within_4_Å_of_the_defect_or_described_below,_by_their_numbers_in_this_cell,_xyz_in_Å": "the vacant site: -0.19 0.03 -0.06; H 153: 0.00 0.00 0.00; Ga 8: 1.33 0.88 -0.12; Zn 52: -1.38 1.73 -0.08; Zn 60: -1.49 -0.73 -1.89; O 111: -2.61 0.50 -0.98; O 118: 0.46 2.58 -0.19; Zn 32: -0.18 -1.96 1.85; O 99: 0.96 -2.58 0.45; O 115: 2.09 0.73 -1.80; O 124: 2.54 0.56 1.32; O 88: 0.39 -0.40 2.88; O 129: -2.08 -1.81 1.53; O 145: -1.65 -2.49 -1.32; O 70: -0.52 0.11 -3.23; O 91: -1.12 2.24 2.11; Zn 69: 0.53 -2.95 -1.35; Ga 24: -0.63 1.05 3.38; Ga 14: 2.24 -0.43 2.92; In 5: 1.53 -0.40 -3.50; Ga 12: -2.48 -3.07 0.25; O 84: -3.59 0.66 1.82; Zn 35: 2.85 -2.70 0.57", "atoms": [{"line": "O 1s of atom 111", "is": "the most changed O within 4 Å", "neighbours_(and_how_many_O_each_metal_has)": "Zn at 1.90 Å (3 O), Ga at 1.93 Å (4 O), Zn at 1.95 Å (4 O), Zn at 2.21 Å (4 O)", "from_the_defect_Å": 2.63, "in_the_perfect_film": "Ga at 1.90 Å (4 O), Zn at 1.92 Å (4 O), Zn at 2.03 Å (4 O), Zn at 2.09 Å (5 O)", "moved_from_there_Å": 0.19, "initial-state_shift_in_r²SCAN_eV": 0.37, "of_which_the_change_from_the_perfect_film_eV": 0.54, "shift_with_the_hole_eV": {"r²SCAN": 0.28, "LAK": 0.25, "HSE06": 0.28}}, {"line": "Ga 2p of atom 8", "is": "the nearest metal to an H on metal", "neighbours": "O at 1.85, 1.91 and 1.91 Å; H at 1.60 Å; nearest metal Zn at 2.84 Å", "from_the_defect_Å": 1.6, "in_the_perfect_film": "O at 1.84, 1.85, 1.87 and 1.91 Å; nearest metal Zn at 2.86 Å", "moved_from_there_Å": 0.11, "initial-state_shift_in_r²SCAN_eV": 0.61, "of_which_the_change_from_the_perfect_film_eV": 0.3, "shift_with_the_hole_eV": {"r²SCAN": 0.41, "LAK": 0.45, "HSE06": 0.44}}], "other_atoms_within_4_Å": {"columns": "the atom (and its neighbours), its distance from the defect in Å, its initial-state shift in r²SCAN, and the change in that from the perfect film, in eV", "rows": ["Zn 52 (4 O and 1 H, was 5 O) 2.07 0.81 0.42", "Zn 60 (3 O, was 4 O) 2.38 0.67 0.89", "O 118 (InGaZn2) 2.63 0.40 0.32", "Zn 32 (4 O) 2.70 0.05 0.32", "O 99 (Zn3) 2.79 -0.36 -0.04", "O 115 (InGaZn) 2.85 0.21 -0.01", "O 124 (Ga3) 2.92 0.75 -0.01", "O 88 (Ga2Zn) 2.93 0.35 0.06", "O 129 (Ga2Zn) 3.08 0.14 0.13", "O 145 (GaZn3) 3.18 0.40 0.26", "O 70 (In2Zn) 3.19 0.04 0.25", "O 91 (InGaZn2) 3.23 0.12 0.18", "Zn 69 (4 O) 3.29 -0.09 0.01", "Ga 24 (4 O) 3.59 0.21 0.05", "Ga 14 (4 O) 3.71 0.58 -0.01", "In 5 (5 O) 3.84 0.22 0.02", "Ga 12 (4 O) 3.86 0.05 0.09", "O 84 (Ga2Zn) 3.93 -0.29 -0.02", "Zn 35 (4 O) 3.97 0.36 -0.01"]}, "initial-state_shifts_in_r²SCAN_of_the_cell's_83_O": {"mean_change_from_the_perfect_film_of_the_11_within_4_Å_eV": 0.15, "greatest_eV": {"here": 1.13, "at_the_same_sites_in_the_perfect_film": 1.12}, "number_over_+0.8_eV": {"here": 1, "at_the_same_sites_in_the_perfect_film": 1}}, "rough_addition_to_the_shifts_beside_the_defect_if_it_were_alone,_with_no_background_or_free_carriers,_as_a_point_charge_in_the_film's_calculated_static_permittivity_eV": 0.23, "mean_seconds_for_one_hole_on_16_vCPUs,_with_the_last_two_starting_from_r²SCAN's_orbitals": {"the start in PBEsol": 188, "r²SCAN": 258, "LAK": 340, "HSE06": 2302}, "run_times": ["r²SCAN ground state, with core levels and field gradients, in VASP, 2 runs (154 atoms): 355 to 434 s each on 16 vCPUs (AMD EPYC).", "single points with a core hole in r²SCAN, then LAK, then HSE06, in VASP, 2 runs (154 atoms): 3,020 to 3,156 s each on 16 vCPUs (AMD EPYC).", "LAK ground state, with core levels and field gradients, in VASP (154 atoms): 737 s on 16 vCPUs (Intel Xeon).", "HSE06 ground state, with core levels and field gradients, in VASP (154 atoms): 2,109 s on 16 vCPUs (Intel Xeon)."]}